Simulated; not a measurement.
{"formula": "ScIr2B2", "space_group": "I4/mmm", "property": "Bader charges", "method": {"name": "r²SCAN, with Bader's analysis of the density", "program": "our DFT code", "known_error": "In our tests on over 100 crystals, our DFT code's and VASP's mean charges of an element differed by 0.01 e in the median, and by about 0.3 e at most, in perchlorates, where our DFT code's match a calculation with all the electrons."}, "notes": ["A Bader charge is not an oxidation state: in a salt it's usually smaller, and in an alloy it also counts how the atoms share the space.", "Our own script averages the atoms' charges, and gives any maximum of the density on a bond between two like atoms of a non-metal or metalloid to those atoms.", "Electrons between the atoms, as in an electride, count as an atom's unless the density has a maximum there.", "The values leave out spin–orbit coupling."], "caution": "The crystal's structure or ground state is in some doubt; see the notes after the results.", "structure": {"cell": {"a": 3.816, "c": 8.455}, "sites": [["Sc", "2a", 0, 0, 0], ["Ir", "4d", 0, 0.5, 0.25], ["B", "4e", 0, 0, 0.383]], "relaxed_in": "r²SCAN", "starting_structure": "a calculated one, made by putting other elements into a structure from the Materials Project or the Crystallography Open Database and relaxing it with the learned potential PET-OMat"}, "values": {"mean_charges_e": {"Sc": 1.71, "Ir": -0.81, "B": -0.05}, "mean_basin_volumes_Å3": {"Sc": 9.7, "Ir": 17.5, "B": 8.4}}, "ground_state": {"method": "r²SCAN", "program": "our DFT code", "energy_above_hull_meV_per_atom": 47, "magnetic_order": "none"}, "notes_on_the_results": {"notes": ["The remaining notes are on the crystal's structure and ground state.", "Learned potentials relaxed some other structures of this formula and put them higher, and DFT didn't calculate them, so one may still be lower."]}, "run_times": {"this_property": ["Our DFT code, r²SCAN single point with Bader charges (5 atoms, 1,600 k-points): 18 s on 4 vCPUs (AMD EPYC)."]}}